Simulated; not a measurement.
{"formula": "Rb3NaTh2S6", "space_group": "C2/m", "property": "effective masses", "method": {"name": "r²SCAN+rVV10 without spin–orbit coupling or phonons, as the bare bands' conductivity masses, averaged over each edge's carriers at 300 K", "program": "The DFT code and BoltzTraP2 26.3.1"}, "notes": ["A carrier's mass is the harmonic mean over directions.", "The distance to the next band is the least at one k-point, among the states within 0.1 eV of the edge.", "In reality an actinide's 5f bands are much changed by spin–orbit coupling and by correlation, which are left out, so the figures for any edge that is made of them are only a rough guide.", "Coordinates of k are in the reciprocal axes of the conventional cell.", "The remaining notes are on the crystal's structure and ground state.", "The gap in r²SCAN+rVV10 is typically 20 to 30% too narrow, by our tests."], "caution": "Some of these results are doubtful; see the notes after them.", "structure": {"cell": {"a": 7.295, "b": 12.628, "c": 7.965, "beta": 107.55}, "sites": [["Rb", "2a", 0, 0, 0], ["Rb", "4g", 0, 0.3436, 0], ["Na", "2d", 0, 0.5, 0.5], ["Th", "4h", 0, 0.1675, 0.5], ["S", "4i", 0.2119, 0, 0.696], ["S", "8j", 0.2452, 0.3218, 0.7018]], "relaxed_in": "r²SCAN+rVV10", "starting_structure": "a calculated one from the Alexandria database"}, "values": {"electron_mass_mₑ": 0.93, "electron_masses_by_direction_mₑ": {"at 5° from a": 0.85, "along b": 0.93, "at 5° from the normal to the ab plane": 1.0}, "electron_density_of_states_mass_mₑ": 1.9, "effective_density_of_conduction_states_at_300_K_per_cm3": 6.7e+19, "conduction_bottom_at": "zone-boundary point k = (0.5, 0.5, −0.5)", "distance_to_the_next_conduction_band_eV": 0.18, "hole_mass_mₑ": 3.4, "hole_masses_by_direction_mₑ": {"along b": 2.5, "along a": 2.8, "normal to the ab plane": 8.2}, "hole_density_of_states_mass_mₑ": 10, "effective_density_of_valence_states_at_300_K_per_cm3": 8.4e+20, "valence_top_at": "zone-boundary point k = (0.5, 0.5, 0)", "distance_to_the_next_valence_band_eV": 0.0}, "ground_state": {"method": "r²SCAN+rVV10", "program": "dft", "energy_above_hull_meV_per_atom": 0, "magnetic_order": "none"}, "notes_on_the_results": {"on_the_method": {"known_error": "We have no test on bands as narrow as its holes', whose masses depend strongly on the functional, and whose real carriers often hop as small polarons."}}, "run_times": {"this_property": ["r²SCAN+rVV10 single point with band energies, 5 runs (12 atoms, 24 k-points): from 9 s (bands at 53 k-points) to 21 s (bands at 320 k-points) on 16 vCPUs (AMD EPYC), summing to 78 s.", "BoltzTraP2, band interpolation and Boltzmann transport (12 atoms, 11 bands, 556 irreducible k-points): 9 s on 4 vCPUs (Intel Xeon).", "Together these used 21 vCPU-minutes."]}}